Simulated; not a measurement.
{"formula": "Mg5CdO6", "space_group": "C2/m", "property": "point defect", "of": {"defect": "interstitial H"}, "method": {"name": "DD-RSH-CAM supercell at one k-point, with the atoms held where r²SCAN left them after a search in PBEsol, and corrected for its size", "program": "VASP 6.6.1, with our DFT code for the band gap and the permittivities, and pydefect 0.10.1 for the correction", "known_error": "Hydrogen's levels were 0.13 eV from measured ones on average in eight semiconductors, though in wide gaps it came out deep where a shallow state is also seen."}, "notes": ["Charges from +1 to −1 were calculated, in a supercell of 96 atoms whose images lie 10.6 Å apart. There, at one mean-value k-point, away from Γ, VASP relaxed twelve defect structures with PBEsol, and then, with r²SCAN, the best at each charge that the defect held. A relaxation stops, often at its first step in the second functional, once it is predicted to gain under 4 meV more in the first or 8 meV in the second, and that gain is counted. One that runs out of steps may have up to 50 meV left. The size correction (after Kumagai and Oba) uses a static permittivity of 12.3 to 13.0 by axis.", "Only its likeliest places were calculated, so a lower one may have been missed. Only the nearest neighbours are listed, so longer bonds may be left out.", "In our tests on nine oxides of Zn, Cd or main-group metals, DD-RSH-CAM's gap was always wider than the measured one, by 0.7 eV on average. So this gap may be too wide, and levels may lie nearer one edge or both than is given.", "The remaining notes are on the crystal's structure and ground state.", "The gap in r²SCAN is typically 20 to 30% too narrow, by our tests."], "structure": {"cell": {"a": 5.284, "b": 9.145, "c": 5.275, "beta": 109.63}, "sites": [["Mg", "2a", 0, 0, 0], ["Mg", "4g", 0, 0.3331, 0], ["Mg", "4h", 0, 0.1675, 0.5], ["Cd", "2d", 0, 0.5, 0.5], ["O", "4i", 0.2371, 0, 0.7657], ["O", "8j", 0.2373, 0.1761, 0.2434]], "relaxed_in": "r²SCAN", "starting_structure": "a calculated one from the Alexandria database"}, "values": {"host_band_gap_eV": 6.24, "stable_charges": [1, -1], "transition_levels": [{"charges": "+1/-1", "above_valence_band_eV": 5.2, "below_conduction_band_eV": 1.04}]}, "ground_state": {"method": "r²SCAN", "program": "our DFT code", "energy_above_hull_meV_per_atom": 55, "magnetic_order": "none"}, "notes_on_the_results": {"notes": ["VASP then ran DD-RSH-CAM on three of the defect's structures and on the perfect cell, with the atoms held. Those are the states that were stable in r²SCAN or might become so, and the hybrid hasn't tested any other charge. The valence-band top is the perfect cell's highest level, moved by r²SCAN's step from its k-point to the true top, and the gap of 6.2 eV is DD-RSH-CAM's by our DFT code. DD-RSH-CAM's share of exact exchange falls from 100% at short range to 30% at long range, which is the inverse of the crystal's electronic permittivity, and is half way between at 0.3 Å.", "As the Fermi level rises through the gap, the defect's charge goes from +1 to −1. (+1/−1) lies 5.20 eV above the valence-band top and 1.04 eV below the conduction-band bottom. It takes more than one electron at once (negative U), and there the charge 0 lies 1.01 eV higher by a hydrogen-like estimate.", "Counting from the valence-band top, the study from r²SCAN's energies, in HSE06's gap of 4.6 eV, has (+1/−1) at 3.93 eV. That puts (+1/−1) 0.62 eV below HSE06's conduction-band bottom.", "At a charge of +1, it has 1 O at 0.97 Å. At a charge of −1, it has 3 Mg at 1.81 to 1.85 Å, 1 Cd at 1.81 Å and 2 O at 2.09 to 2.18 Å."]}, "run_times": {"this_property": ["Our DFT code, r²SCAN DFPT permittivity and Born charges with their ground state (12 atoms, 100 k-points, further k-points of its own for the field's response): 13 s on 16 vCPUs (AMD EPYC).", "Our DFT code, RPA@r²SCAN dielectric matrix at one q-point with its ground state (12 atoms, 5 k-points, 1,078 empty bands, 150 eV screening cutoff): 12 s on 16 vCPUs (AMD EPYC).", "Our DFT code, DD-RSH-CAM single point (12 atoms, 36 k-points): 20 s on 16 vCPUs (AMD EPYC).", "Our DFT code, DD-RSH-CAM's screened stand-in single point with band energies (12 atoms, 36 k-points, bands at 1 k-point): 21 s on 16 vCPUs (AMD EPYC).", "Our DFT code, r²SCAN single point (12 atoms, 100 k-points): 6 s on 4 vCPUs (AMD EPYC).", "Our DFT code, HSE06 single point with band energies (12 atoms, 36 k-points, bands at 1 k-point): 17 s on 16 vCPUs (AMD EPYC).", "Our DFT code, r²SCAN single point with band energies (12 atoms, 180 k-points, bands at 4 k-points): 9 s on 4 vCPUs (AMD EPYC).", "Our DFT code, r²SCAN DFPT Γ-point phonons, permittivity and Born charges with their ground state (12 atoms, 100 k-points, further k-points of its own for the field's response): 24 s on 16 vCPUs (AMD EPYC).", "pydefect, finite-size charge corrections, 14 runs: 2 to 3 s each on 4 vCPUs, summing to 34 s.", "Its runs, timed or not, include those on the perfect crystal, and the semilocal search for the defect's structures."]}}